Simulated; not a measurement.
{"formula": "LiFeO2", "space_group": "I4_1/amd", "property": "electronic permittivity and Born charges", "method": {"name": "HSE06 perturbation theory, with the ions held, on the structure from r²SCAN+U (U = 2.5 eV on Fe), in its magnetic order and averaged over that order's domains", "program": "dft", "known_error": "In our tests of HSE06 on 15 magnetic insulators, beside four in which it gave no value or didn't finish, the electronic permittivity was typically 6% from the measured one, and no crystal's mean error was much over 10%, except in two compounds of Eu, whose values were 20 and 51% too high."}, "notes": ["The indices and the reflectance, at normal incidence, hold well below the gap and above the vibrations, and the polarisability is by Clausius and Mossotti's relation. A single permittivity is a mean over directions, and the single index and the reflectance follow from the mean electronic permittivity. The principal indices are listed lowest first, and the birefringence is their spread.", "Tensors have x along a and y in the plane of a and b, and a Born tensor is that of the atom at its site's listed position, with a row for each direction of the field.", "The structure's stability wasn't tested in HSE06.", "The remaining notes are on the crystal's structure and ground state.", "In our tests on oxides, the gap in r²SCAN with a U missed measured ones by 0.5 eV on average, and was about as often too wide as too narrow.", "r²SCAN+U can choose the wrong magnetic order, or give one to a crystal that really has none."], "structure": {"origin_choice": 2, "cell": {"a": 4.05, "c": 8.733}, "sites": [["Li", "4a", 0, 0.75, 0.125], ["Fe", "4b", 0, 0.25, 0.375], ["O", "8e", 0, 0.25, 0.1433]], "relaxed_in": "r²SCAN+U (U = 2.5 eV on Fe)", "starting_structure": "a calculated one from the Materials Project"}, "values": {"electronic_permittivity": 5.06, "refractive_index": 2.25, "principal_refractive_indices": [2.158, 2.293, 2.293], "birefringence": 0.134, "reflectance_below_the_gap": 0.148, "electronic_polarisability_Å3_per_formula_unit": 4.91, "electronic_permittivity_tensor": [[5.26, 0, 0], [0, 5.26, 0], [0, 0, 4.66]], "born_charges_e": [{"site": "Li", "mean": 1.07, "tensor": [[1.02, 0, 0], [0, 1.02, 0], [0, 0, 1.16]]}, {"site": "Fe", "mean": 3.87, "tensor": [[4.01, 0, 0], [0, 4.01, 0], [0, 0, 3.58]]}, {"site": "O", "mean": -2.47, "tensor": [[-3.49, 0, 0], [0, -1.54, 0], [0, 0, -2.37]]}]}, "measured": ["Measured on LiFeO2 (cubic, Fm-3m): refractive index 2.4 (single crystal, at 671 nm).", "Measured on LiFeO2 (phase not stated): refractive index 2.4 (at 589 nm).", "Measured on LiFeO2 (phase not stated): refractive index 2.14 (at 589 nm)."], "ground_state": {"method": "r²SCAN+U", "program": "dft", "energy_above_hull_meV_per_atom": 0, "magnetic_order": "antiferromagnetic"}, "run_times": {"this_property": ["HSE06 single point (16 atoms, 36 k-points, spin-polarised): 24 s on 16 vCPUs (Intel Xeon).", "HSE06 DFPT permittivity and Born charges with their ground state (16 atoms, 36 k-points, further k-points of its own for the field's response, spin-polarised): 8.1 min on 16 vCPUs (Intel Xeon).", "Together these used 2.3 vCPU-hours."]}}